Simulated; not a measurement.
{"formula": "LaYBi", "space_group": "I4/mmm", "property": "orbital make-up of the electronic states", "method": {"name": "r²SCAN+rVV10, with Löwdin's projections of the states", "program": "our DFT code", "known_error": "In our tests on 61 crystals, our DFT code and VASP agreed within 0.05 eV on a centre and 1 point on a share nine times in ten, but another choice of orbitals often changes a share by 10 to 60% of itself, and typically moves a centre by 0.1 eV, or by 0.3 for an early metal's d and 0.7 for a metal's p."}, "notes": ["Our DFT code projects the states on free atoms' orbitals, made orthogonal by Löwdin's method, and our own script averages over energy, so counts and shares are approximate.", "A shell's centre is the mean energy of the middle 80% of its filled states, over all its element's atoms, and its marks are the means around their 10% and 90% points. Its count includes its share of the bonds, so a formally empty shell has one too.", "Energies are from the Fermi level, and states are counted down to −12 eV, or −17 for La 5d, Y 4d, Bi 6s and Bi 6p. A shell may have gaps between its marks, so its centre is a mean and needn't be a level. Weight in a distant band can pull a mark far out, and the centre too.", "Densities of states are of both spins, and are converged to about 5%, except beside narrow peaks and in dips. Those at the Fermi level are averaged over about 0.1 eV, so beside a steep edge they take in its tail.", "The rest of the states lies in shells that aren't named, such as most elements' outer s, or in no orbital, as between the atoms. Most metals' empty p shells aren't projected on, so their neighbours' counts and shares take in part of that weight.", "The d shells of La and Y are wide enough to take in part of the neighbours' states, so their weight in the filled states and at the Fermi level can be too high.", "The f shell of La is empty in the free atom, so its count is mixed in from other states, and its weight in the filled states and at the Fermi level depends much on the projection.", "These states are calculated without spin–orbit coupling, which would split Bi 6p."], "caution": "The crystal's structure or ground state is in some doubt; see the notes after the results.", "structure": {"cell": {"a": 4.51, "c": 17.997}, "sites": [["La", "4c", 0, 0.5, 0], ["Y", "4e", 0, 0, 0.1796], ["Bi", "4e", 0, 0, 0.3544]], "relaxed_in": "r²SCAN+rVV10", "starting_structure": "a calculated one from the Alexandria database"}, "values": {"filled_shells": {"La 5d": {"electrons_per_atom": 2.5, "centre_eV": -1.51, "lower_mark_eV": -5.1, "upper_mark_eV": -0.2}, "La 4f": {"electrons_per_atom": 0.2, "centre_eV": -1.08, "lower_mark_eV": -2.9, "upper_mark_eV": -0.2}, "Y 4d": {"electrons_per_atom": 2.0, "centre_eV": -1.87, "lower_mark_eV": null, "upper_mark_eV": -0.2}, "Bi 6s": {"electrons_per_atom": 1.6, "centre_eV": -11.25, "lower_mark_eV": -11.5, "upper_mark_eV": -11.0}, "Bi 6p": {"electrons_per_atom": 3.7, "centre_eV": -2.85, "lower_mark_eV": -4.0, "upper_mark_eV": -1.9}}, "states_at_the_fermi_level_per_eV_per_atom": 0.77, "mean_states_per_eV_per_atom_in_ranges_from_the_fermi_level": {"−1.5 to 0 eV": 0.59, "−0.3 to 0 eV": 0.87, "0 to 0.3 eV": 0.84, "0 to 1.5 eV": 0.88}, "shares_at_the_fermi_level_percent": {"La 5d": 45, "Y 4d": 39, "La 4f": 5, "Bi 6p": 2, "the rest": 8}, "states_at_the_fermi_level_per_eV_per_atom_of_its_element": {"La 5d": 1.04, "La 4f": 0.11, "Y 4d": 0.9, "Bi 6s": 0.004, "Bi 6p": 0.053}}, "ground_state": {"method": "r²SCAN+rVV10", "program": "our DFT code", "energy_above_hull_meV_per_atom": 34, "magnetic_order": "ferromagnetic"}, "notes_on_the_results": {"notes": ["Part of Y 4d lies far down, among the s bands, which pull its lower mark down to −6.4 eV, so that isn't given as a value.", "Within 1.5 eV of the Fermi level the density of states, per eV and atom and averaged over about 0.1 eV, is highest (1.33) at the upper end of that range. Within 1.5 eV of the Fermi level it is lowest (0.30) at −1.25 eV.", "The remaining notes are on the crystal's structure and ground state.", "Another structure of this formula, one from Alexandria in space group P4/nmm, lies 31 meV per atom below the crystal.", "DFT often gives a metal weak moments that the real one lacks, so this one's may not be real."]}, "run_times": {"this_property": ["Our DFT code, r²SCAN+rVV10 single point with density of states (6 atoms, 8×8×8 k-mesh, 15×15×15 k-mesh for the density of states, spin-polarised): 46 s on 16 vCPUs (AMD EPYC)."]}}